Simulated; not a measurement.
{"subject": "Diffusion of one Fe adatom on W(211)", "series": ["Adatoms on W(211), in which the adatom changes", "Fe adatoms on metals' bcc (211) faces, in which the substrate's metal changes"], "substrate": "The cell has W₈₄ and one adatom, in 10.93 × 13.38 Å at 90°, and is 23.1 Å high. It was cut from the bcc crystal (a = 3.154 Å in PBEsol), with close-packed rows along x, and its lowest 36 atoms are held. The clean slab was relaxed in each semilocal method, also from one random shake, which found nothing lower by over 0.02 eV. No other reconstruction was tried, whatever the real face does.", "method": {"PBEsol": "Plane-wave PAW in the DFT code, with a cutoff of 420 eV (the middle of a smooth one), 3 × 3 k-points centred on Γ, Gaussian smearing of 0.15 eV extrapolated to zero, and a dipole correction. Spin is collinear, with a free moment. Each site and saddle is converged to 0.03 eV/Å on DFT's own forces, and each saddle's DFT curvature along its path is negative or nearly zero, unless a doubt says otherwise. Forces had an SCF tolerance of 1e-6 eV an atom, which is looser than the default. Each energy had the default, and the program's search for lower electronic states. In a magnetic slab that search keeps the order of the slab's moments.", "r²SCAN+rVV10": "Converged in the same way at its own lattice constant (+0.2%), with a cutoff of 510 eV. Its points began at PBEsol's, and it had no search of its own for other sites or paths.", "RPBE": "Converged in the same way at its own lattice constant (+1.4%), with a cutoff of 420 eV. Its points began at PBEsol's, and it had no search of its own for other sites or paths.", "search": "The learned potential PET-OMat-S v1.0.0, corrected to this case's 30 PBEsol points, proposed the structures. From 9 unlike places it found 1 site and traced 2 paths between sites, and 2 exchanges with one surface atom, of which DFT followed the lowest if it came within about 0.6 eV of the hops. Every energy here is DFT's, but which sites a saddle joins, and the stability of each point in other directions, rest on that corrected potential.", "left_out": "The energies have no zero-point or thermal part, and no spin–orbit coupling. The cell is neutral, and the surface has no defects but those named."}, "known_errors": ["Against 87 measured barriers on flat faces, mostly of metals, r²SCAN+rVV10's median error is 26% (0.08 eV), more often too high than too low, which misses our mark of 20%. Between cases that share an adatom or a substrate and differ by over 0.1 eV, it has the right order in 169 of 186 pairs, with a mean error of 47% of the mean difference. The measurements have errors too, and those of different laboratories sometimes differ severalfold. On the 67 that all three have, the median errors are 25% in r²SCAN+rVV10, 26% in PBEsol and 19% in RPBE.", "Against 26 measured adsorption energies of metal atoms, nearly all on metals, r²SCAN+rVV10's median error is 26% (0.53 eV; always guessing the measured median gives 15%), and it binds too strongly in 21. That misses our mark of 10%.", "A harder search from other starts, begun on another potential, was made for 24 random cases of this sort. It changed none of 31 barriers by over 0.03 eV, and 2 more had a value in only one of the searches. Rearranged structures are only met by chance, and it met one over 0.1 eV below the usual search's lowest in 1 of those cases. In one its lowest site was 1.6 eV (20%) higher.", "In 15 random cases on flat metals, two more layers with a finer k-mesh and more vacuum changed barriers by a mean of 0.01 eV (2% of their mean size) and at most 0.03 eV, and adsorption energies by a mean of 0.04 eV (1% or less of their mean size) and at most 0.14 eV. In 1 case the larger cell gave no barrier. In one more the two cells' lowest sites were unlike structures, 2.8 eV apart.", "In 11 random cases on flat metals, a wider cell changed barriers by a mean of 0.01 eV (3% of their mean size) and at most 0.07 eV, and adsorption energies by a mean of 0.04 eV (1% of their mean size) and at most 0.11 eV. In one more the two cells' lowest sites were unlike structures, 1.1 eV apart."], "meanings": "An adsorption energy is from the clean slab and the free atom, and is negative where the atom binds. A barrier for hopping is the highest saddle on the lowest route that was found from the adatom's lowest site to a copy of it, less that site's energy. A structure counts as rearranged, and not as a site, if an atom of the slab has left its place, or if the adatom lies over 2 Å below where it would touch the slab from above (by covalent radii). In an exchange the adatom takes a surface atom's place, and that atom becomes the adatom. Its barrier also counts from the lowest site.", "doubts": ["Some of these results are doubtful; see the notes after them."], "energies_eV": {"barrier for hopping, in the easiest direction": {"PBEsol": 0.569, "r²SCAN+rVV10": 0.577, "RPBE": 0.511}, "barrier for hopping, in any other direction": {"PBEsol": 1.701, "r²SCAN+rVV10": 1.627, "RPBE": 1.415}, "barrier for exchange with a surface atom": {"PBEsol": 1.877, "r²SCAN+rVV10": 2.173, "RPBE": 1.856}, "adsorption energy": {"PBEsol": -5.516, "r²SCAN+rVV10": -4.909, "RPBE": -4.318}}, "agreement_between_methods": ["The barrier for hopping spans 0.066 eV among these 3 methods, or 12% of their mean size.", "The adsorption energy spans 1.198 eV among these 3 methods, or 24% of their mean size.", "Of the easiest hop and exchange, the easiest hop is lower in PBEsol, r²SCAN+rVV10 and RPBE.", "They agree on the sign of each energy that more than one of them gives."], "rates_per_second": {"about": "At 25, 100, 250 and 400 °C, for crossing one copy of that saddle from the site that its barrier counts from, by transition-state theory with no tunnelling or recrossing. Every method takes PBEsol's prefactors, which treat the adatom alone, on a held slab, as a quantum harmonic oscillator. The prefactors haven't been checked against measurements, and an error of 0.1 eV in a barrier changes a rate 49-fold at 25 °C and 5.6-fold at 400 °C.", "hopping, in the easiest direction": {"prefactor": "3.1e12, 3.0e12, 3.0e12, 3.0e12 (from vibrations of 2.9, 3.8 and 6.2 THz at the site, and 3.5 and 6.3 THz across the saddle)", "PBEsol": "7.4e2, 6.3e4, 1.0e7, 1.7e8", "r²SCAN+rVV10": "5.4e2, 4.9e4, 8.4e6, 1.5e8", "RPBE": "7.0e3, 3.8e5, 3.6e7, 4.5e8", "fastest_over_slowest": "13, 7.8, 4.3, 3.1"}, "hopping, in any other direction": {"prefactor": "3.2e12, 3.2e12, 3.2e12, 3.2e12 (from vibrations of 2.9, 3.8 and 6.2 THz at the site, and 3.4 and 6.1 THz across the saddle)", "PBEsol": "5.7e-17, 3.4e-11, 1.3e-4, 5.9e-1", "r²SCAN+rVV10": "1.0e-15, 3.4e-10, 6.8e-4, 2.1e0", "RPBE": "3.9e-12, 2.5e-7, 7.5e-2, 8.2e1", "fastest_over_slowest": "6.8e4, 7.3e3, 5.7e2, 1.4e2"}, "exchange with a surface atom": {"prefactor": "3.1e12, 3.0e12, 3.0e12, 3.0e12 (assumed to be that for hopping in the easiest direction, so these rates may be tenfold off or more)", "PBEsol": "5.7e-20, 1.4e-13, 2.5e-6, 2.7e-2", "r²SCAN+rVV10": "5.7e-25, 1.4e-17, 3.5e-9, 1.6e-4", "RPBE": "1.3e-19, 2.6e-13, 4.0e-6, 3.9e-2", "fastest_over_slowest": "2.3e5, 1.9e4, 1.1e3, 2.4e2"}}, "routes_in_PBEsol": {"barrier for hopping, in the easiest direction": "The route runs along the close-packed rows. On the corrected potential the route has 1 move, of 2.7 Å, and advances by (-2.7, 0.0) Å.", "barrier for hopping, in any other direction": "The route runs across the close-packed rows. On the corrected potential the route has 1 move, of 4.5 Å, and advances by (0.0, 4.5) Å.", "barrier for exchange with a surface atom": "On the corrected potential the W atom that is pushed out ends 5.2 Å from where the adatom was, across the close-packed rows."}, "sites_and_saddles_in_PBEsol": {"lowest site": {"nearest_neighbours_A": "1 W at 2.36, 2 W at 2.59, 1 W at 2.82", "height_over_the_clean_slab's_outermost_atom_A": 1.02, "most_displaced_atom_of_the_slab": "W, by 0.08 Å", "adatom's_Bader_charge_e": -0.13, "adatom's_Hirshfeld_moment_muB": 2.43, "cell's_moment_muB": 1.97, "change_in_the_work_function_eV": -0.01, "atoms_around_the_adatom_A": "Fe 0.00 0.00 0.00; W 0.89 0.00 -2.19; W -0.89 2.21 -0.99; W -0.89 -2.21 -0.99; W -1.88 0.00 -2.10; W 1.82 2.19 -1.01; W 1.82 -2.19 -1.01; W -0.08 2.23 -3.42; W -0.08 -2.23 -3.42; W 3.60 0.00 -2.13"}, "saddle of the hop in the easiest direction": {"energy_over_the_lowest_site_eV": 0.569, "nearest_neighbours_A": "1 W at 2.37, 2 W at 2.56", "height_over_the_clean_slab's_outermost_atom_A": 1.14, "most_displaced_atom_of_the_slab": "W, by 0.09 Å", "adatom's_Bader_charge_e": -0.05, "adatom's_Hirshfeld_moment_muB": 2.61, "cell's_moment_muB": 2.3, "change_in_the_work_function_eV": -0.02, "adatom's_rough_share_of_the_motion_along_the_path": 0.97, "atoms_around_the_adatom_A": "Fe 0.00 0.00 0.00; W -0.46 0.00 -2.32; W 0.55 -2.23 -1.12; W 0.55 2.24 -1.12; W 2.29 0.00 -2.21; W -2.16 -2.21 -1.12; W -2.16 2.21 -1.12; W -3.18 0.00 -2.23; W 3.26 -2.23 -1.12; W 3.26 2.23 -1.12"}, "saddle of the hop in another direction": {"energy_over_the_lowest_site_eV": 1.701, "nearest_neighbours_A": "1 W at 2.34, 1 W at 2.38", "height_over_the_clean_slab's_outermost_atom_A": 1.95, "most_displaced_atom_of_the_slab": "W, by 0.06 Å", "adatom's_Bader_charge_e": -0.12, "adatom's_Hirshfeld_moment_muB": 2.6, "cell's_moment_muB": 2.09, "change_in_the_work_function_eV": -0.17, "adatom's_rough_share_of_the_motion_along_the_path": 0.99, "atoms_around_the_adatom_A": "Fe 0.00 0.00 0.00; W 1.35 0.00 -1.92; W -1.43 0.00 -1.91; W 0.32 2.23 -3.05; W 0.32 -2.23 -3.05; W -0.58 0.00 -4.36"}, "saddle of the exchange": {"energy_over_the_lowest_site_eV": 1.877, "nearest_neighbours_A": "1 W at 2.28, 1 W at 2.41, 1 W at 2.59", "height_over_the_clean_slab's_outermost_atom_A": 0.47, "most_displaced_atom_of_the_slab": "W, by 1.56 Å, with its neighbours 1 Fe at 2.28, 1 W at 2.49, 1 W at 2.56, 1 W at 2.89 Å", "adatom's_Bader_charge_e": -0.23, "adatom's_Hirshfeld_moment_muB": 1.99, "cell's_moment_muB": 2.09, "change_in_the_work_function_eV": -0.04, "adatom's_rough_share_of_the_motion_along_the_path": 0.49, "atoms_around_the_adatom_A": "Fe 0.00 0.00 0.00; W 0.10 -2.26 0.26; W -1.23 1.35 -1.58; W 1.59 1.32 -1.57; W 2.55 -0.92 -0.47; W -2.73 -0.91 -0.51; W 0.58 -0.90 -2.77; W -0.18 3.54 -0.46; W -2.11 -0.91 -2.91; W -1.25 -3.16 -1.63; W 1.61 -3.14 -1.61"}, "end of the exchange": {"nearest_neighbours_A": "1 W at 2.46, 1 W at 2.60, 1 W at 2.62, 1 W at 2.67, 1 W at 2.78", "height_over_the_clean_slab's_outermost_atom_A": -0.11, "most_displaced_atom_of_the_slab": "W, by 3.05 Å, with its neighbours 1 W at 2.42, 1 W at 2.60, 1 W at 2.61, 1 W at 2.89 Å", "place": "in the place of the atom that it pushed out", "adatom's_Bader_charge_e": -0.13, "adatom's_Hirshfeld_moment_muB": 2.16, "cell's_moment_muB": 2.22, "change_in_the_work_function_eV": -0.09, "atoms_around_the_adatom_A": "Fe 0.00 0.00 0.00; W 0.87 0.03 -2.30; W -0.89 -2.19 -1.08; W -0.94 2.25 -0.96; W -2.66 0.01 0.15; W 2.78 0.04 0.09; W -1.86 0.04 -2.29; W 1.81 -2.18 -1.00; W 1.78 2.24 -0.98; W -1.73 -2.19 1.19"}}, "clean_surface": {"work_function_eV": {"PBEsol": 4.35, "r²SCAN+rVV10": 4.4, "RPBE": 4.12}, "top_layer's_d_band_centre_from_the_Fermi_level_eV": {"PBEsol": {"W": -0.02}}, "largest_Hirshfeld_moment_of_an_atom_muB": {"PBEsol": 0.0, "r²SCAN+rVV10": 0.44, "RPBE": 0.0}}, "free_atom": {"moment_muB": {"PBEsol": 4.0, "r²SCAN+rVV10": 4.0, "RPBE": 4.0}}, "notes_on_the_results": {"doubts": ["For the clean slab, the program warned in r²SCAN+rVV10 that it couldn't confirm the electronic state as the lowest.", "The clean slab is magnetic in r²SCAN+rVV10 (up to 0.44 μB on an atom), but not in PBEsol and RPBE. That magnetism may be an error of the functional, which its values then carry."]}, "run_times": ["r²SCAN+rVV10 relaxation of a bulk metal in the DFT code (1 atoms): 9 s on 8 vCPUs (AMD EPYC).", "r²SCAN+rVV10 relaxation of a clean slab (84 atoms): 4,214 s on 16 vCPUs (AMD EPYC).", "PBEsol relaxation of a bulk metal in the DFT code (1 atoms): 8 s on 8 vCPUs (AMD EPYC).", "PBEsol relaxation of a clean slab, 2 runs (84 atoms): 179 to 301 s each on 16 vCPUs (AMD EPYC).", "search for sites and paths on the learned potential PET-OMat-S v1.0.0 (85 atoms): 109 s on 8 vCPUs (AMD EPYC).", "PBEsol single points that steer the search in the DFT code, 6 runs (85 atoms): 16 to 23 s each on one H100.", "search for sites and paths on the learned potential PET-OMat-S v1.0.0, corrected to the DFT points so far, 3 runs (85 atoms): 157 to 351 s each on 8 vCPUs (AMD EPYC, Intel Xeon).", "PBEsol points that settle a minimum, and its search for lower states, in the DFT code, 2 runs (85 atoms): 35 to 41 s each on one H100.", "PBEsol points that settle a saddle, and its search for lower states, in the DFT code, 3 runs (85 atoms): 42 to 107 s each on one H100.", "PBEsol single point of a clean slab, with the search for lower states, in the DFT code (84 atoms): 324 s on 16 vCPUs (AMD EPYC).", "PBEsol states of a free atom in the DFT code (1 atoms): 20 s on 8 vCPUs (AMD EPYC).", "PBEsol single points for the adatom's vibrations in the DFT code, 3 runs (85 atoms): 40 to 48 s each on one H100.", "r²SCAN+rVV10 single point of a clean slab, with the search for lower states, in the DFT code (84 atoms): 134 s on one H100.", "r²SCAN+rVV10 states of a free atom in the DFT code (1 atoms): 74 s on 8 vCPUs (AMD EPYC).", "r²SCAN+rVV10 points that settle a minimum, and its search for lower states, in the DFT code (85 atoms): 131 s on one H100.", "r²SCAN+rVV10 points that settle a saddle, and its search for lower states, in the DFT code, 3 runs (85 atoms): 154 to 236 s each on one H100.", "RPBE relaxation of a bulk metal in the DFT code (1 atoms): 7 s on 8 vCPUs (AMD EPYC).", "RPBE relaxation of a clean slab, 2 runs (84 atoms): 270 to 388 s each on 16 vCPUs (AMD EPYC).", "RPBE single point of a clean slab, with the search for lower states, in the DFT code (84 atoms): 469 s on 16 vCPUs (AMD EPYC).", "RPBE states of a free atom in the DFT code (1 atoms): 76 s on 8 vCPUs (AMD EPYC).", "RPBE points that settle a minimum, and its search for lower states, in the DFT code (85 atoms): 41 s on one H100.", "RPBE points that settle a saddle, and its search for lower states, in the DFT code, 3 runs (85 atoms): 54 to 86 s each on one H100."]}